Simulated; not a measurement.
{"formula": "V4MnRu5", "space_group": "P4/mmm", "property": "Mössbauer parameters", "of": {"nucleus": "99Ru"}, "method": {"name": "r²SCAN", "program": "dft", "known_error": "In our tests its isomer shifts missed 11 measured ones by 0.06 mm/s on average, of a range of 1.9."}, "notes": ["The parameters are for atoms at rest. Velocities are for the γ ray of 89.4 keV. The coupling is eQVzz, for the excited level's tabulated quadrupole moment Q of +231 mb (Stone, IAEA, INDC(NDS)-0833, 2021). A site's number counts its element's sites in the structure's order.", "The hyperfine field rests on the calculated magnetic order, leaves out its orbital and dipolar parts, which can be as large, and isn't given as a value. In our tests on two oxides, with parallel spins, it was 0.9 and 2.9 times the measured one.", "The isomer shift is against Ru metal, from the density at the nucleus by a straight line that is fitted to the measured shifts of 11 sites. Four of those are complex ions, which we calculated in salts of our own choice. We haven't compared this nucleus's calculated couplings with measured ones.", "The gradients are those of the magnetic state, whose order, uneven filling of the orbitals or slight distortion can give a site a gradient or an asymmetry that the structure's symmetry forbids.", "The remaining notes are on the crystal's structure and ground state.", "r²SCAN can give a metal moments that are too large, or that the real one lacks, and can choose the wrong order."], "structure": {"cell": {"a": 2.998, "c": 15.02}, "sites": [["V", "2g", 0, 0, 0.1968], ["V", "2g", 0, 0, 0.3994], ["Mn", "1a", 0, 0, 0], ["Ru", "1d", 0.5, 0.5, 0.5], ["Ru", "2h", 0.5, 0.5, 0.1079], ["Ru", "2h", 0.5, 0.5, 0.3028]], "relaxed_in": "r²SCAN", "starting_structure": "a calculated one from the Alexandria database"}, "values": {"sites": {"Ru1": {"isomer_shift_mm_per_s": 0.06, "quadrupole_coupling_mm_per_s": -0.07, "Vzz_1e21_V_per_m2": -0.87, "asymmetry": 0, "Vzz_axis": "along c", "contact_hyperfine_field_T": null}, "Ru2": {"isomer_shift_mm_per_s": -0.01, "quadrupole_coupling_mm_per_s": -0.02, "Vzz_1e21_V_per_m2": -0.28, "asymmetry": 0, "Vzz_axis": "along c", "contact_hyperfine_field_T": null}, "Ru3": {"isomer_shift_mm_per_s": 0.07, "quadrupole_coupling_mm_per_s": -0.14, "Vzz_1e21_V_per_m2": -1.85, "asymmetry": 0, "Vzz_axis": "along c", "contact_hyperfine_field_T": null}}, "mean_isomer_shift_mm_per_s": 0.03}, "ground_state": {"method": "r²SCAN", "program": "dft", "energy_above_hull_meV_per_atom": 13, "magnetic_order": "ferromagnetic"}, "notes_on_the_results": {"notes": ["At Ru1 the calculation gives a contact hyperfine field of −5.8 T, counted as positive along the crystal's net spin moment.", "At Ru2 the calculation gives a contact hyperfine field of −23.1 T, counted as positive along the crystal's net spin moment.", "At Ru3 the calculation gives a contact hyperfine field of −3.2 T, counted as positive along the crystal's net spin moment.", "By Löwdin's projections, Ru1's d orbitals hold 7.35 electrons, and dxy + dx²−y² − (dxz + dyz)/2 − dz² is 0.00, with z along the axis of Vzz; Ru2's d orbitals hold 7.43 electrons, and dxy + dx²−y² − (dxz + dyz)/2 − dz² is −0.04, with z along the axis of Vzz; Ru3's d orbitals hold 7.34 electrons, and dxy + dx²−y² − (dxz + dyz)/2 − dz² is 0.00, with z along the axis of Vzz. These counts move charge from anions to cations, so they compare only between sites with like neighbours, and to about 0.03 electron. A positive imbalance makes Vzz more positive, but uneven p orbitals, which aren't counted, often outweigh it."]}, "run_times": {"this_property": ["r²SCAN single point with electric field gradients, 2 runs (10 atoms, spin-polarised): 54 s (1,350 k-points) and 59 s (2,888 k-points) on 16 vCPUs (AMD EPYC).", "r²SCAN single point (10 atoms, 1,152 k-points, spin-polarised): 48 s on 16 vCPUs (AMD EPYC).", "Together these used 43 vCPU-minutes."]}}